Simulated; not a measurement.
{"formula": "Ti3NbCo", "space_group": "C2/m", "property": "orbital make-up of the electronic states", "method": {"name": "r²SCAN, with Löwdin's projections of the states", "program": "our DFT code", "known_error": "In our tests on 61 crystals, our DFT code and VASP agreed within 0.05 eV on a centre and 1 point on a share nine times in ten, but another choice of orbitals often changes a share by 10 to 60% of itself, and typically moves a centre by 0.1 eV, or by 0.3 for an early metal's d and 0.7 for a metal's p."}, "notes": ["Our DFT code projects the states on free atoms' orbitals, made orthogonal by Löwdin's method, and our own script averages over energy, so counts and shares are approximate.", "A shell's centre is the mean energy of the middle 80% of its filled states, over all its element's atoms, and its marks are the means around their 10% and 90% points. Its count includes its share of the bonds, so a formally empty shell has one too.", "Energies are from the Fermi level, and states are counted down to −12 eV, or −17 for Ti 3d and Nb 4d. A shell may have gaps between its marks, so its centre is a mean and needn't be a level. Weight in a distant band can pull a mark far out, and the centre too.", "Densities of states are of both spins, and are converged to about 5%, except beside narrow peaks and in dips. Those at the Fermi level are averaged over about 0.1 eV, so beside a steep edge they take in its tail.", "The rest of the states lies in shells that aren't named, such as most elements' outer s, or in no orbital, as between the atoms. Most metals' empty p shells aren't projected on, so their neighbours' counts and shares take in part of that weight.", "The remaining notes are on the crystal's structure and ground state.", "r²SCAN puts the magnetic metals Cr, Fe and Co too low in energy beside many of their compounds, so one that has been made can seem unstable, most of all where that element is among its competing phases.", "r²SCAN can give a metal moments that are too large, or that the real one lacks, and can choose the wrong order."], "values": {"filled_shells": {"Ti 3d": {"electrons_per_atom": 2.9, "centre_eV": -1.6, "lower_mark_eV": -3.3, "upper_mark_eV": -0.3}, "Nb 4d": {"electrons_per_atom": 4.5, "centre_eV": -1.78, "lower_mark_eV": -3.3, "upper_mark_eV": -0.5}, "Co 3d": {"electrons_per_atom": 7.8, "centre_eV": -2.47, "lower_mark_eV": -3.7, "upper_mark_eV": -1.3}}, "states_at_the_fermi_level_per_eV_per_atom": 1.0, "mean_states_per_eV_per_atom_in_ranges_from_the_fermi_level": {"−1.5 to 0 eV": 1.09, "−0.3 to 0 eV": 1.1, "0 to 0.3 eV": 1.01, "0 to 1.5 eV": 1.27}, "shares_at_the_fermi_level_percent": {"Ti 3d": 62, "Nb 4d": 17, "Co 3d": 6, "the rest": 15}, "states_at_the_fermi_level_per_eV_per_atom_of_its_element": {"Ti 3d": 1.03, "Nb 4d": 0.82, "Co 3d": 0.32}}, "structure": {"cell": {"a": 15.87, "b": 3.021, "c": 6.758, "beta": 103.17}, "sites": [["Ti", "4i", 0.0018, 0, 0.2209], ["Ti", "4i", 0.1878, 0, 0.878], ["Ti", "4i", 0.2002, 0, 0.327], ["Nb", "4i", 0.3995, 0, 0.4521], ["Co", "4i", 0.4017, 0, 0.9433]], "relaxed_in": "r²SCAN", "starting_structure": "a calculated one from the Alexandria database"}, "ground_state": {"method": "r²SCAN", "program": "our DFT code", "energy_above_hull_meV_per_atom": 65, "magnetic_order": "ferromagnetic"}, "notes_on_the_results": {"notes": ["Within 1.5 eV of the Fermi level the density of states, per eV and atom and averaged over about 0.1 eV, is highest (1.99) at the upper end of that range. Within 1.5 eV of the Fermi level it is lowest (0.90) at −0.60 eV."]}, "run_times": {"this_property": ["Our DFT code, r²SCAN single point with density of states (10 atoms, 864 k-points, 4,840-point k-mesh for the density of states, spin-polarised): 4.3 min on 16 vCPUs (AMD EPYC)."]}}